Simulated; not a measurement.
{"formula": "Ca2PN3", "space_group": "Cmce", "property": "electronic permittivity and Born charges", "method": {"name": "HSE06 perturbation theory, with the ions held, on the structure from r²SCAN", "program": "dft", "known_error": "In our tests of HSE06 on 19 crystals without moments, the electronic permittivity was typically 2% from the measured one, and at worst 35% too low."}, "notes": ["Those differ slightly, which adds to the error of any difference between the runs, and can by itself fail a check.", "The indices and the reflectance, at normal incidence, hold well below the gap and above the vibrations, and the polarisability is by Clausius and Mossotti's relation. A single permittivity is a mean over directions, and the single index and the reflectance follow from the mean electronic permittivity. The principal indices are listed lowest first, and the birefringence is their spread.", "Tensors have x along a and y in the plane of a and b, and a Born tensor is that of the atom at its site's listed position, with a row for each direction of the field. An element's sites are numbered in the structure's order.", "The structure's stability wasn't tested in HSE06.", "The remaining notes are on the crystal's structure and ground state.", "The gap in r²SCAN is typically 20 to 30% too narrow, by our tests."], "caution": "Some of these results are doubtful; see the notes after them.", "values": {"electronic_permittivity": 4.51, "refractive_index": 2.12, "principal_refractive_indices": [2.101, 2.126, 2.146], "birefringence": 0.045, "reflectance_below_the_gap": 0.13, "electronic_polarisability_Å3_per_formula_unit": 9.68, "electronic_permittivity_tensor": [[4.42, 0, 0], [0, 4.52, 0], [0, 0, 4.61]], "born_charges_e": [{"site": "Ca1", "mean": 2.44, "tensor": [[2.28, 0, 0], [0, 2.56, 0.06], [0, -0.02, 2.49]]}, {"site": "Ca2", "mean": 2.32, "tensor": [[2.24, 0, 0], [0, 2.24, -0.15], [0, -0.12, 2.47]]}, {"site": "P", "mean": 3.67, "tensor": [[3.91, 0, 0], [0, 3.38, 0.29], [0, -0.12, 3.72]]}, {"site": "N1", "mean": -2.99, "tensor": [[-3.87, 0, 1.35], [0, -2.05, 0], [1.02, 0, -3.05]]}, {"site": "N2", "mean": -2.71, "tensor": [[-2.24, 0, 0], [0, -3.39, 0.19], [0, 0.4, -2.48]]}, {"site": "N3", "mean": -2.73, "tensor": [[-2.32, 0, 0], [0, -2.74, 0.5], [0, 0.62, -3.15]]}]}, "structure": {"cell": {"a": 5.188, "b": 10.301, "c": 11.251}, "sites": [["Ca", "8f", 0, 0.0524, 0.1424], ["Ca", "8f", 0, 0.1377, 0.5741], ["P", "8f", 0, 0.2445, 0.3349], ["N", "8e", 0.25, 0.2887, 0.25], ["N", "8f", 0, 0.0888, 0.3597], ["N", "8f", 0, 0.1603, 0.9496]], "relaxed_in": "r²SCAN", "starting_structure": "a calculated one from the Materials Project"}, "ground_state": {"method": "r²SCAN", "program": "dft", "energy_above_hull_meV_per_atom": 0, "magnetic_order": "none"}, "notes_on_the_results": {"notes": ["The field's k-mesh was a little too coarse. So HSE06's response is corrected by two thirds of the change that r²SCAN shows from that mesh to a converged one, since HSE06's electronic permittivity changed by about that share in our tests. Uncorrected, the mean electronic permittivity is 4.48."]}, "run_times": {"this_property": ["HSE06 single point (24 atoms, 12 k-points): 13 s on 16 vCPUs (AMD EPYC).", "HSE06 DFPT permittivity and Born charges with their ground state (24 atoms, 12 k-points): 8.5 min on 16 vCPUs (AMD EPYC).", "r²SCAN DFPT permittivity and Born charges with their ground state (24 atoms, 12 k-points): 45 s on 16 vCPUs (AMD EPYC).", "r²SCAN DFPT permittivity and Born charges with their ground state (24 atoms, 30 k-points, 30-point k-mesh for the density and further k-points of its own for the field's response): 59 s on 4 vCPUs (Intel Xeon 6975P-C).", "Together these used 2.6 vCPU-hours."]}}